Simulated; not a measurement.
{"formula": "CaPd3Au2", "space_group": "P6/mmm", "property": "Mössbauer parameters", "of": {"nucleus": "197Au"}, "method": {"name": "r²SCAN", "program": "dft", "known_error": "Those of linear gold(I) were 11 to 38% too small, and those of square-planar gold(III) up to 1.9 mm/s off, most of all where the measured one is near zero."}, "notes": ["Spin–orbit coupling is left out, which can move the gradients at and beside Au. In our tests it moved some heavy elements' by next to nothing, and Bi's in Bi₂Se₃ by over half.", "The line was fitted to shifts from −1.47 to +2.45 mm/s, so one outside that range may be further off."], "structure": {"cell": {"a": 5.392, "c": 4.516}, "sites": [["Ca", "1a", 0, 0, 0], ["Pd", "3g", 0.5, 0, 0.5], ["Au", "2c", "1/3", "2/3", 0]], "relaxed_in": "r²SCAN", "starting_structure": "a calculated one from the Alexandria database"}, "values": {"sites": {"Au": {"isomer_shift_mm_per_s": null, "quadrupole_splitting_mm_per_s": -2.51, "Vzz_1e21_V_per_m2": -23.7, "asymmetry": 0, "Vzz_axis": "along c"}}}, "ground_state": {"method": "r²SCAN", "program": "dft", "energy_above_hull_meV_per_atom": 0, "magnetic_order": "none"}, "notes_on_the_results": {"notes": ["The parameters are for atoms at rest. Velocities are for the γ ray of 77.3 keV. The splitting has the sign of eQVzz, for the ground level's tabulated quadrupole moment Q of +547 mb (Stone, IAEA, INDC(NDS)-0833, 2021).", "At Au the isomer shift comes out as +3.00 mm/s.", "By Löwdin's projections in the DFT code, Au's d orbitals hold 9.71 electrons, and dxy + dx²−y² − (dxz + dyz)/2 − dz² is +0.05, with z along the axis of Vzz. These counts move charge from anions to cations, so they compare only between sites with like neighbours, and to about 0.03 electron. A positive imbalance makes Vzz more positive, but uneven p orbitals, which aren't counted, often outweigh it.", "The isomer shift is against a source in Pt, from the density at the nucleus by a straight line that is fitted to the measured shifts of 12 sites. It misses those by nearly a fifth of their range, so the shift isn't given as a value."]}, "run_times": {"this_property": ["r²SCAN single point with electric field gradients (6 atoms, 4,050 k-points): 60 s on 4 vCPUs (Intel Xeon).", "r²SCAN single point with electric field gradients on a coarser k-mesh as a check (6 atoms, 2,016 k-points): 22 s on 4 vCPUs (Intel Xeon).", "r²SCAN single point (6 atoms, 891 k-points): 16 s on 4 vCPUs (AMD EPYC).", "Together these used 6.5 vCPU-minutes."]}}